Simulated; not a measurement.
{"formula": "Y2ScGa", "space_group": "P4/mmm", "property": "magnetic ground state among collinear orders", "method": {"name": "r²SCAN", "program": "dft", "known_error": "On metals with no moment on V to Ni or in an f shell in our tests, it told rightly whether a magnet has a net moment or is an antiferromagnet in 4 of 7, gave moments to 7 of 18 that have no magnetic order, and made weak magnets' moments several times too large. Its competing phases and elements may have used any of our builds. Put on one zero, their energies agreed within 0.13 meV per atom in nine of ten, but about one magnetic run in fifty ended in another state."}, "notes": ["The moments are spins alone, and a site's is that within a sphere whose radius is about 0.4 of its atom's shortest bond.", "r²SCAN can give a metal moments that are too large, or that the real one lacks, and can choose the wrong order."], "caution": "Some of these results are doubtful; see the notes after them.", "structure": {"cell": {"a": 3.551, "c": 8.355}, "sites": [["Y", "2g", 0, 0, 0.2843], ["Sc", "1c", 0.5, 0.5, 0], ["Ga", "1d", 0.5, 0.5, 0.5]], "relaxed_in": "r²SCAN", "starting_structure": "a calculated one from the Alexandria database"}, "values": {"magnetic_order": "antiferromagnetic", "kind_of_order_is_decided_in_this_method": true, "net_moment_μB_per_formula_unit": 0.0, "site_moments_μB": {"Y": [0.24, -0.24], "Sc": [0.83, -0.83]}, "list_of_orders": [{"order": "the ground state's order (spins opposed in none of the Sc–Sc pairs at 3.59 Å, none at 5.07 Å and all at 8.17 Å)", "energy_meV_per_magnetic_atom": -15.2}, {"order": "spins opposed in none of the Sc–Sc pairs at 3.59 Å, none at 5.07 Å and half at 8.17 Å", "energy_meV_per_magnetic_atom": -8.7}, {"order": "parallel spins", "energy_meV_per_magnetic_atom": 0}, {"order": "spins opposed in half of the Sc–Sc pairs at 3.59 Å, half at 5.07 Å and all at 8.17 Å (0.6 μB on Sc)", "energy_meV_per_magnetic_atom": 92}]}, "ground_state": {"method": "r²SCAN", "program": "dft", "energy_above_hull_meV_per_atom": 122}, "notes_on_the_results": {"notes": ["By their coarse meshes of k-points, the list's energies can be several meV off.", "Spins are parallel out to 7.94 Å, and opposed in all of the Sc–Sc pairs at 8.36 Å and in all at 9.08 Å. The spins form alternating (001) layers, 8.4 Å apart.", "This is the lowest state found from nine collinear starts. The list's distances and energies, per Sc, are from rougher runs with fewer k-points, on the structure relaxed from parallel spins. With the two compared states relaxed and with the full k-points, this state lies 22 meV per Sc below parallel spins. The list leaves out further states, from +98 up."]}}